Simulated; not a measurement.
{"formula": "Cu2MoBr6", "space_group": "C2/m", "property": "Bader charges", "method": {"name": "r²SCAN+U+rVV10 (U = 2.7 eV on Mo), with Bader's analysis of the density", "program": "our DFT code", "known_error": "In our tests on over 100 crystals, our DFT code's and VASP's mean charges of an element differed by 0.01 e in the median, and by about 0.3 e at most, in perchlorates, where our DFT code's match a calculation with all the electrons."}, "notes": ["A Bader charge is not an oxidation state: in a salt it's usually smaller, and in an alloy it also counts how the atoms share the space.", "Our own script averages the atoms' charges, and gives any maximum of the density on a bond between two like atoms of a non-metal or metalloid to those atoms.", "Electrons between the atoms, as in an electride, count as an atom's unless the density has a maximum there.", "The remaining notes are on the crystal's structure and ground state.", "r²SCAN binds monovalent Cu in halides too weakly against divalent Cu and the metal, by 0.3 to 0.5 eV for each Cu atom in our tests against measurement. So it makes the real CuCl, CuBr and CuI unstable, and halides with less Cu too stable.", "r²SCAN+U+rVV10 can choose the wrong magnetic order, or give one to a crystal that really has none."], "caution": "The crystal's structure or ground state is in some doubt; see the notes after the results.", "structure": {"cell": {"a": 6.501, "b": 11.625, "c": 6.454, "beta": 105.29}, "sites": [["Cu", "4g", 0, 0.127, 0], ["Mo", "2c", 0, 0, 0.5], ["Br", "4i", 0.2718, 0, 0.2651], ["Br", "8j", 0.2109, 0.1613, 0.7562]], "relaxed_in": "r²SCAN+U+rVV10 (U = 2.7 eV on Mo)", "starting_structure": "a calculated one from the Alexandria database"}, "values": {"mean_charges_e": {"Cu": 0.7, "Mo": 1.53, "Br": -0.49}, "mean_basin_volumes_Å3": {"Cu": 13.1, "Mo": 15.2, "Br": 32.3}}, "ground_state": {"method": "r²SCAN+U+rVV10", "program": "our DFT code", "energy_above_hull_meV_per_atom": 56, "magnetic_order": "ferrimagnetic", "kind_of_order_is_decided_in_this_method": false}, "notes_on_the_results": {"notes": ["The remaining notes are on the crystal's structure and ground state.", "The crystal's relaxation moved far from the starting structure.", "The crystal's relaxation began in space group C2/c with 18 atoms in the primitive cell, and ended within 0.03 Å of the higher symmetry of space group C2/m.", "The magnetic order is undecided, since the lowest states are too close to rank with confidence.", "The crystal comes out as a metal with its U, which suits insulators: a U favours moments, and an order of charges or orbitals that would open a gap can be missed."]}, "run_times": {"this_property": ["Our DFT code, r²SCAN+U+rVV10 single point with Bader charges (18 atoms, 224 k-points, spin-polarised): 5.9 min on 16 vCPUs (Intel Xeon)."]}}